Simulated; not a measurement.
{"title": "First ligand exchange, on β-Si₃N₄(0001) with 6.0 NH₂ and 6.0 NH per nm²: SiH₃(NiPr₂) binds at N–H and loses NiPr₂ as HNiPr₂", "sort": "first ligand exchange", "process": "Steps of this sort occur in a precursor's half-cycle of atomic layer deposition. These molecules and this surface are one of many combinations that were calculated for comparison, and need not be a working process.", "equation": "N–H* + SiH₃(NiPr₂) → N–SiH₃* + HNiPr₂", "notation": "A star marks what is bound to the surface. NiPr₂ is diisopropylamido.", "surface": "β-Si₃N₄(0001) with 6.0 NH₂ and 6.0 NH per nm²", "molecules": ["SiH₃(NiPr₂), (diisopropylamino)silane (DIPAS)", "HNiPr₂, diisopropylamine"], "series": [{"series": "on several surfaces: SiH₃(NiPr₂) binds at X–H and loses NiPr₂ as HNiPr₂", "what_changes": "the surface", "here": "β-Si₃N₄(0001) with 6.0 NH₂ and 6.0 NH per nm²"}, {"series": "on β-Si₃N₄(0001) with 6.0 NH₂ and 6.0 NH per nm²: SiH₃L binds at N–H and loses L as HL", "what_changes": "the ligand L", "here": "NiPr₂"}, {"series": "on β-Si₃N₄(0001) with 6.0 NH₂ and 6.0 NH per nm²: SiH₃(NiPr₂) binds at N–H and loses L as HL", "what_changes": "which ligand L reacts", "here": "NiPr₂"}], "method": {"slab": "The slab was cut from the bulk crystal, with five atomic planes. Its lowest layers are held at the bulk's places, and their cut bonds are capped with H. Its top was annealed with the learned potential PET-MAD-S 1.6, and r²SCAN+rVV10 then chose among several forms. The cell has r²SCAN+rVV10's own lattice constants. The crystal's own narrow channels run straight through the slab, to its held back. For this record DFT relaxed all but the 60 held atoms of the slab's 159 (Si₄₅N₆₉H₄₅), in a periodic cell of 13.16 by 13.16 Å at 120° (1.50 nm²) that is 27.5 Å high.", "dft": "Plane-wave PAW DFT in our DFT code, with a cutoff of 510 eV (around which the plane waves fade out), the Γ point alone, Gaussian smearing of 0.01 eV and a dipole correction. Each gas is one molecule in a box, at the same cutoff. Structures were converged on r²SCAN+rVV10's own forces, to 0.03 eV/Å unless a doubt says otherwise, by our optimiser, in which a learned potential only chooses the next point. Each energy is then a single point with a search for lower electronic states, magnetic ones included. The values in HSE06-D3(BJ), rev-vdW-DF2, RPBE and ωB97M-V are such single points on r²SCAN+rVV10's structures, and not those methods' own minima or saddles. RPBE has no dispersion term, so can put a state that dispersion binds, as it does a large adsorbed molecule, far too high.", "search": "Paths were searched with the potential PET-MAD (PET-MAD-S 1.6, learned from r²SCAN without spin), with D3(BJ) added. From 4 choices of reacting atoms it relaxed 207 poses with the bonds half made, tried to climb from 32 of them to saddles, and drove the bonds from 20 other starts, and found 31 paths, repeats included. The choices were of these sorts: at an NH₂ bonded to one Si, with that group's own hydrogen; at an NH bonded to two Si, with that group's own hydrogen; at an NH₂ bonded to one Si, whose proton is passed on by an NH bonded to two Si; at an NH bonded to two Si, whose proton is passed on by an NH₂ bonded to one Si. A second learned potential made 166 further searches for saddles and relaxed 200 poses of the adsorbed gas. The path that is given began as the second potential's proposal. 5 of the lowest paths were then tried in DFT. The record gives one that runs downhill from the gas if there is one, and otherwise the lowest, preferring those without side reactions. Each saddle has a negative curvature in DFT, and was followed down on both sides. A lower path, or another reaction altogether, may exist. Any barrier between the gas and the path's start wasn't searched for in DFT.", "clusters": "A value “on a cluster” is the slab's in ωB97M-V, plus the named method's less ωB97M-V's on C6H22N2Si2, which is cut from each structure around the reacting atoms, with H on its 3 cut bonds. A gas is its own cluster. Those runs are our DFT code's, all-electron and scalar-relativistic, with the functionals in x2c-TZVPPall with added diffuse functions, and with no counterpoise correction. CCSD(T) is on restricted Hartree–Fock orbitals, with a frozen core and frozen natural orbitals, in x2c-TZVPPall, and MP2 adds the step to x2c-QZVPPall with diffuse functions, without extrapolating. Whatever the cluster leaves out, such as most of a molecule's binding by dispersion, stays the hybrid's. As a test of the cut, the change from r²SCAN+rVV10 to ωB97M-V in the barrier differs by 0.02 eV between cluster and slab, or 1% of that value.", "zero_point_terms": "They are harmonic, from the vibrations of 13 atoms at and around the reacting bonds, with all the others held. Each is for r²SCAN+rVV10's own states, and needn't suit a method whose value is between others. None is given for a value whose free molecule isn't wholly among those atoms.", "warnings": "The optimiser's points go through the program's interface for dynamics, which can warn of a trajectory's energy whenever the search jumps to an unrelated structure. A real change of electronic state at a given structure shows against its single point, and is then listed as a doubt."}, "known_errors": ["This sort of step missed our check against measurements. Against 4 measured apparent activation energies, of silanes with silica's OH and of water with Al–CH₃, with zero-point terms added, r²SCAN+rVV10 was off by 0.27 eV on average (31% of their mean size), and too low in 2. On the same structures the error was 0.26 eV (30%) in HSE06-D3(BJ), 0.28 eV (33%) in rev-vdW-DF2, 0.48 eV (56%) in RPBE. Of 5 differences over 0.3 eV between those cases, r²SCAN+rVV10 had the right sign in 3, and was off by 0.45 eV (55%) on average. One reference was measured in supercritical CO₂, and one is our slope through two measured rates. No barrier of a metal precursor, or on a nitride, was checked. As a rough test of energies, one molecule's ligand exchanges in r²SCAN+rVV10 released this share of a whole cycle's measured heat, which includes the film's condensation: 72% for Al₂O₃.", "In 97 random steps of this kind, searched with one potential, a second search with twice the tries found a path more than 0.1 eV lower, or one with no barrier, in 16, where barriers averaged 0.9 eV. Three slower ones hadn't ended, and neither search can find a mechanism that wasn't among its routes.", "On our structures, mostly of non-metals, VASP's single points repeated 133 of r²SCAN+rVV10's barriers to 0.008 eV on average (1% of their mean size), and 159 reaction energies to 0.012 eV (1%). A finer k-mesh moved such values by under 0.01 eV on average (under 1%), and by 0.17 eV at most.", "Energies are electronic ones, extrapolated to no smearing, with no zero-point, thermal or entropy terms and no spin–orbit coupling. They hold for this slab and coverage, and the slab's size wasn't varied for this case."], "reacting_bonds": {"site_and_mechanism": "at an NH₂ bonded to one Si, with that group's own hydrogen", "bonds_to_form": ["H137–N167", "Si160–N134"], "bonds_to_break": ["N134–H137"], "bonds_free_to_break_or_stay": ["Si160–N167"]}, "outcome": "One saddle was found on the path.", "values": [{"quantity": "barrier", "definition": "The energy of the saddle less that of the adsorbed complex. The path itself starts 0.03 eV above the latter, and no barrier between those two was calculated.", "eV": {"r²SCAN+rVV10": 1.37, "CCSD(T) on a cluster": 1.53, "HSE06-D3(BJ)": 1.35, "rev-vdW-DF2": 1.34, "RPBE": 1.68, "ωB97M-V": 1.54}, "agreement": "The slab's 4 methods with dispersion span 0.20 eV, or 15% of r²SCAN+rVV10's value.", "zero_point_term_to_add_eV": {"r²SCAN+rVV10": -0.09}}, {"quantity": "saddle's energy from the gas", "definition": "The energy of the saddle less that of the reactants apart. It's negative where the saddle lies below the gas's level.", "eV": {"r²SCAN+rVV10": 0.84, "CCSD(T) on a cluster": 0.93, "HSE06-D3(BJ)": 0.75, "rev-vdW-DF2": 0.88, "RPBE": 2.08, "ωB97M-V": 0.93}, "agreement": "The slab's 4 methods with dispersion agree on the sign, and span 0.18 eV, or 21% of r²SCAN+rVV10's value. RPBE, without dispersion, has the same sign as r²SCAN+rVV10."}, {"quantity": "reverse barrier", "definition": "The energy of the saddle less that of the path's end.", "eV": {"r²SCAN+rVV10": 1.53, "CCSD(T) on a cluster": 1.69, "HSE06-D3(BJ)": 1.57, "rev-vdW-DF2": 1.49, "RPBE": 1.94, "ωB97M-V": 1.69}, "agreement": "The slab's 4 methods with dispersion span 0.20 eV, or 13% of r²SCAN+rVV10's value.", "zero_point_term_to_add_eV": {"r²SCAN+rVV10": -0.11}}, {"quantity": "largest rise", "definition": "Each method's own largest rise from one state to a later one, between the reactants and the products, among the states that it calculated. In r²SCAN+rVV10 it's from the adsorbed complex to the saddle.", "eV": {"r²SCAN+rVV10": 1.37, "CCSD(T) on a cluster": 1.53, "HSE06-D3(BJ)": 1.35, "rev-vdW-DF2": 1.34, "RPBE": 2.08, "ωB97M-V": 1.54}, "agreement": "The slab's 4 methods with dispersion span 0.20 eV, or 15% of r²SCAN+rVV10's value.", "zero_point_term_to_add_eV": {"r²SCAN+rVV10": -0.09}}, {"quantity": "adsorption energy", "definition": "The energy of the adsorbed complex less that of the reactants apart. It's negative where the gas binds, before it reacts. Only places near the reacting sites were searched.", "eV": {"r²SCAN+rVV10": -0.54, "CCSD(T) on a cluster": -0.6, "HSE06-D3(BJ)": -0.61, "rev-vdW-DF2": -0.46, "RPBE": 0.39, "ωB97M-V": -0.6}, "agreement": "The slab's 4 methods with dispersion agree on the sign, and span 0.15 eV, or 28% of r²SCAN+rVV10's value. RPBE, without dispersion, has the opposite sign to r²SCAN+rVV10."}, {"quantity": "reaction energy", "definition": "The energy of the products apart less that of the reactants apart. It's negative where the step releases energy. The surface after was relaxed from this path's end, and may not be in its lowest form.", "eV": {"r²SCAN+rVV10": -0.43, "CCSD(T) on a cluster": -0.45, "HSE06-D3(BJ)": -0.51, "rev-vdW-DF2": -0.4, "RPBE": -0.3, "ωB97M-V": -0.43}, "agreement": "The slab's 4 methods with dispersion agree on the sign, and span 0.11 eV, or 26% of r²SCAN+rVV10's value. RPBE, without dispersion, has the same sign as r²SCAN+rVV10."}, {"quantity": "reaction energy before anything leaves", "definition": "The energy of the path's end less that of the reactants apart.", "eV": {"r²SCAN+rVV10": -0.69, "CCSD(T) on a cluster": -0.76, "HSE06-D3(BJ)": -0.83, "rev-vdW-DF2": -0.61, "RPBE": 0.14, "ωB97M-V": -0.76}, "agreement": "The slab's 4 methods with dispersion agree on the sign, and span 0.22 eV, or 32% of r²SCAN+rVV10's value. RPBE, without dispersion, has the opposite sign to r²SCAN+rVV10."}, {"quantity": "desorption energy of what leaves", "definition": "The energy of the products apart less that of the path's end. It includes the surface's relaxation afterwards, and no barrier to it was searched for.", "eV": {"r²SCAN+rVV10": 0.26, "CCSD(T) on a cluster": 0.3, "HSE06-D3(BJ)": 0.32, "rev-vdW-DF2": 0.21, "RPBE": -0.43, "ωB97M-V": 0.33}, "agreement": "The slab's 4 methods with dispersion agree on the sign, and span 0.12 eV, or 46% of r²SCAN+rVV10's value. RPBE, without dispersion, has the opposite sign to r²SCAN+rVV10."}], "rate_constants": {"about": "log₁₀ of rates in s⁻¹ over one saddle at one site, by harmonic transition-state theory. Each takes its method's energies, and r²SCAN+rVV10's quantum vibrations of the atoms that the zero-point terms cover, with those under 50 cm⁻¹ raised to that. The spread is that of the methods with dispersion. It isn't the whole error, since tunnelling, other paths, anharmonic motion and the other atoms' entropy are left out. None is given where a barrier is too low for the theory, or from a molecule that the method binds by under 3kT. They haven't been checked against measurements, and aren't rates of growth or etching.", "tables": [{"of": "From the adsorbed complex over the saddle. The molecule can desorb instead, so this doesn't rank gases by how readily they react.", "rates": [{"celsius": 100, "log10_per_second": {"r²SCAN+rVV10": -5.2, "CCSD(T) on a cluster": -7.3, "HSE06-D3(BJ)": -4.9, "rev-vdW-DF2": -4.7, "RPBE": null, "ωB97M-V": -7.4}, "spread_in_decades": 2.7}, {"celsius": 200, "log10_per_second": {"r²SCAN+rVV10": -1.5, "CCSD(T) on a cluster": -3.2, "HSE06-D3(BJ)": -1.3, "rev-vdW-DF2": -1.2, "RPBE": null, "ωB97M-V": -3.3}, "spread_in_decades": 2.1}, {"celsius": 300, "log10_per_second": {"r²SCAN+rVV10": 0.8, "CCSD(T) on a cluster": -0.6, "HSE06-D3(BJ)": 1.0, "rev-vdW-DF2": 1.1, "RPBE": null, "ωB97M-V": -0.6}, "spread_in_decades": 1.7}, {"celsius": 400, "log10_per_second": {"r²SCAN+rVV10": 2.5, "CCSD(T) on a cluster": 1.3, "HSE06-D3(BJ)": 2.6, "rev-vdW-DF2": 2.7, "RPBE": null, "ωB97M-V": 1.3}, "spread_in_decades": 1.4}]}, {"of": "Backwards from the path's end over the saddle. The molecule can desorb instead, so this doesn't rank gases by how readily they react.", "rates": [{"celsius": 100, "log10_per_second": {"r²SCAN+rVV10": -7.1, "CCSD(T) on a cluster": -9.3, "HSE06-D3(BJ)": -7.8, "rev-vdW-DF2": -6.6, "RPBE": null, "ωB97M-V": -9.3}, "spread_in_decades": 2.7}, {"celsius": 200, "log10_per_second": {"r²SCAN+rVV10": -3.1, "CCSD(T) on a cluster": -4.8, "HSE06-D3(BJ)": -3.6, "rev-vdW-DF2": -2.7, "RPBE": null, "ωB97M-V": -4.8}, "spread_in_decades": 2.1}, {"celsius": 300, "log10_per_second": {"r²SCAN+rVV10": -0.5, "CCSD(T) on a cluster": -1.8, "HSE06-D3(BJ)": -0.9, "rev-vdW-DF2": -0.1, "RPBE": null, "ωB97M-V": -1.9}, "spread_in_decades": 1.8}, {"celsius": 400, "log10_per_second": {"r²SCAN+rVV10": 1.4, "CCSD(T) on a cluster": 0.2, "HSE06-D3(BJ)": 1.1, "rev-vdW-DF2": 1.7, "RPBE": null, "ωB97M-V": 0.2}, "spread_in_decades": 1.5}]}]}, "notes": ["A separate search over sites and conformers found no product of this equation alone that lies more than 0.05 eV below this path's."], "states": {"about": "All of these are r²SCAN+rVV10's, unless a key names another method. An atom's number is its place in the cell, and a bonded neighbour is any atom within about 1.3 times the sum of the covalent radii, which at a saddle can be a mere contact. Energies count from the surface before the step, with any arriving gas far away. An imaginary wavenumber is from DFT's curvature along a direction that the optimiser's model gave, so its size is a lower limit. Stiff vibrations are the harmonic ones above 1300 cm⁻¹, of the atoms around the reacting bonds alone. A slab's gap and edges are those of the whole thin slab at its k-points, surface states and underside included, so they aren't the material's own. Where a molecule has no bound empty level, its LUMO is a state of its box. The dipole is the whole cell's, and is positive where its positive end is on top.", "in_order": [{"state": "the surface before the step", "is": "a minimum", "lengths_Å": {"N134–H137": 1.01}, "stiff_vibrations_per_cm": [1536, 3524, 3625], "bonded_neighbours_Å": {"N134": "H140 1.01, H137 1.01, Si86 1.73", "H137": "N134 1.01"}, "bader_charges_e": {"N134": -1.57, "H137": 0.36}, "gap_eV": {"r²SCAN+rVV10": 3.73, "HSE06-D3(BJ)": 4.21}, "band_edges_from_the_vacuum_eV": {"r²SCAN+rVV10": {"highest_filled": -4.25, "lowest_empty": -0.52}, "HSE06-D3(BJ)": {"highest_filled": -4.84, "lowest_empty": -0.63}}, "dipole_e_Å": 0.76}, {"state": "the arriving gas", "is": "a molecule of SiC₆H₁₇N", "lengths_Å": {"Si160–N167": 1.72}, "stiff_vibrations_per_cm": [1373, 1407, 2146, 2210, 2216, 3000, 3028], "bonded_neighbours_Å": {"Si160": "H162 1.48, H163 1.48, H161 1.49, N167 1.72", "N167": "C165 1.47, C168 1.47, Si160 1.72"}, "bader_charges_e": {"Si160": 2.9, "N167": -1.54}, "homo_lumo_gap_eV": {"r²SCAN+rVV10": 4.97, "HSE06-D3(BJ)": 5.33}}, {"state": "the adsorbed complex", "is": "a minimum off the path, the lowest that was found with the gas whole, which may lie at another site", "energy_eV": -0.54, "lengths_Å": {"Si160–N167": 1.73, "Si160–H155": 2.85, "Si160–N152": 3.27}, "bonded_neighbours_Å": {"N152": "H155 1.01, H158 1.01, Si92 1.72", "H155": "N152 1.01", "Si160": "H163 1.48, H162 1.49, H161 1.50, N167 1.73", "N167": "C165 1.47, C168 1.47, Si160 1.73"}, "bader_charges_e": {"N152": -1.59, "H155": 0.38, "Si160": 2.9, "N167": -1.53, "sum over the atoms from the gas": -0.01}, "gap_eV": {"r²SCAN+rVV10": 3.65, "HSE06-D3(BJ)": 4.1}, "dipole_e_Å": 0.82}, {"state": "the path's start", "is": "a minimum", "energy_eV": -0.51, "lengths_Å": {"H137–N167": 2.52, "Si160–N134": 3.34, "N134–H137": 1.01, "Si160–N167": 1.73}}, {"state": "the saddle", "is": "a saddle", "energy_eV": 0.84, "lengths_Å": {"H137–N167": 1.23, "Si160–N134": 2.08, "N134–H137": 1.37, "Si160–N167": 1.9}, "angles_deg": {"N134–H137–N167": 137, "Si160–N167–H137": 79, "H137–N134–Si160": 69, "N167–Si160–N134": 75}, "imaginary_wavenumber_per_cm": 1139, "bonded_neighbours_Å": {"N134": "H140 1.02, Si86 1.73, Si160 2.08", "H137": "N167 1.23", "Si160": "H162 1.49, H163 1.49, H161 1.53, N167 1.90, N134 2.08", "N167": "H137 1.23, C165 1.49, C168 1.49, Si160 1.90"}, "bader_charges_e": {"N134": -1.85, "H137": 0.48, "Si160": 2.9, "N167": -1.36}, "gap_eV": {"r²SCAN+rVV10": 3.7, "HSE06-D3(BJ)": 4.14}, "dipole_e_Å": 0.81}, {"state": "the path's end", "is": "a minimum", "energy_eV": -0.69, "lengths_Å": {"H137–N167": 1.01, "Si160–N134": 1.71, "N134–H137": 3.39, "Si160–N167": 3.59}, "bonded_neighbours_Å": {"N134": "H140 1.02, Si160 1.71, Si86 1.73", "H137": "N167 1.01", "Si160": "H163 1.48, H161 1.49, H162 1.50, N134 1.71", "N167": "H137 1.01, C165 1.46, C168 1.47"}, "bader_charges_e": {"N134": -2.04, "H137": 0.34, "Si160": 2.92, "N167": -1.06}, "gap_eV": {"r²SCAN+rVV10": 3.87, "HSE06-D3(BJ)": 4.37}, "dipole_e_Å": 0.48}, {"state": "the surface after the step", "is": "a minimum", "lengths_Å": {"Si160–N134": 1.71}, "stiff_vibrations_per_cm": [2156, 2181, 2205, 3423], "bonded_neighbours_Å": {"N134": "H140 1.02, Si160 1.71, Si86 1.73", "Si160": "H163 1.49, H161 1.49, H162 1.49, N134 1.71"}, "bader_charges_e": {"N134": -2.05, "Si160": 2.92}, "gap_eV": {"r²SCAN+rVV10": 3.91, "HSE06-D3(BJ)": 4.39}, "band_edges_from_the_vacuum_eV": {"r²SCAN+rVV10": {"highest_filled": -4.54, "lowest_empty": -0.63}, "HSE06-D3(BJ)": {"highest_filled": -5.13, "lowest_empty": -0.73}}, "dipole_e_Å": 0.52}, {"state": "the leaving gas", "is": "a molecule of C₆H₁₅N", "lengths_Å": {"H137–N167": 1.02}, "stiff_vibrations_per_cm": [1307, 1339, 1347, 1495, 2902, 3011, 3467], "bonded_neighbours_Å": {"H137": "N167 1.02", "N167": "H137 1.02, C168 1.46, C165 1.46"}, "bader_charges_e": {"H137": 0.33, "N167": -1.04}, "homo_lumo_gap_eV": {"r²SCAN+rVV10": 5.02, "HSE06-D3(BJ)": 5.44}}]}, "structures": {"about": "Positions in Å of the reacting groups and the atoms that hold them, with the vacuum along +z. The slab is periodic in its plane, so two bonded atoms may be printed a cell apart. The minima and saddles are r²SCAN+rVV10's.", "the path's start": "Si86 1.54 9.81 13.02; N134 2.08 8.95 14.40; H137 2.02 9.42 15.29; H140 1.78 7.99 14.48; Si160 4.24 8.76 16.95; H161 5.38 8.69 17.91; H162 4.46 9.98 16.13; H163 4.27 7.52 16.14; C164 2.88 6.90 19.09; C165 1.97 7.79 18.24; C166 1.27 6.98 17.15; N167 2.68 8.95 17.67; C168 2.23 10.28 18.10; C169 0.78 10.55 17.71; C170 2.46 10.53 19.59; H171 3.66 6.44 18.47; H172 3.37 7.48 19.87; H173 2.31 6.09 19.55; H174 1.19 8.19 18.91; H175 2.00 6.58 16.45; H176 0.57 7.60 16.59; H177 0.71 6.14 17.58; H178 2.86 10.99 17.55; H179 0.09 9.88 18.23; H180 0.63 10.43 16.64; H181 0.50 11.58 17.98; H182 3.51 10.38 19.85; H183 2.19 11.55 19.86; H184 1.86 9.85 20.20", "the saddle": "Si86 1.53 9.80 13.06; N134 1.90 8.90 14.49; H137 1.23 9.05 15.67; H140 1.73 7.92 14.25; Si160 3.21 8.82 16.10; H161 3.95 8.74 17.45; H162 3.89 10.06 15.64; H163 3.62 7.48 15.61; C164 1.72 6.90 17.99; C165 0.87 8.16 17.81; C166 -0.51 7.77 17.30; N167 1.51 9.13 16.87; C168 1.36 10.58 17.23; C169 -0.09 11.00 17.41; C170 2.21 10.98 18.43; H171 1.84 6.39 17.03; H172 2.70 7.13 18.39; H173 1.21 6.22 18.67; H174 0.78 8.65 18.78; H175 -0.43 7.28 16.33; H176 -1.17 8.63 17.19; H177 -0.98 7.07 18.00; H178 1.76 11.10 16.34; H179 -0.54 10.53 18.28; H180 -0.69 10.77 16.53; H181 -0.13 12.08 17.57; H182 3.26 10.73 18.28; H183 2.12 12.05 18.60; H184 1.87 10.47 19.34", "the path's end": "Si86 1.53 9.81 13.03; N134 1.96 8.95 14.46; H137 -0.78 8.62 16.43; H140 1.78 7.95 14.37; Si160 2.50 9.51 15.98; H161 1.75 10.70 16.47; H162 3.93 9.94 15.94; H163 2.40 8.41 16.97; C164 -0.26 6.98 18.70; C165 -1.34 7.97 18.28; C166 -2.53 7.22 17.68; N167 -0.75 8.96 17.38; C168 -1.21 10.35 17.46; C169 -2.73 10.58 17.41; C170 -0.61 11.02 18.69; H171 0.14 6.47 17.81; H172 0.57 7.50 19.18; H173 -0.65 6.22 19.38; H174 -1.68 8.50 19.17; H175 -2.21 6.66 16.79; H176 -3.33 7.90 17.39; H177 -2.94 6.49 18.38; H178 -0.79 10.83 16.57; H179 -3.23 10.11 18.27; H180 -3.17 10.18 16.49; H181 -2.95 11.65 17.44; H182 0.47 10.90 18.70; H183 -0.85 12.09 18.70; H184 -1.01 10.59 19.61"}, "run_times": ["search for the step's paths with the learned potential PET-MAD and D3(BJ) (184 atoms): 4,923 s on 16 vCPUs (Intel Xeon).", "first guesses at the step's saddles with the learned potential PET-MAD and D3(BJ) (184 atoms): 1,298 s on 16 vCPUs (AMD EPYC).", "searches for saddles and their ends with a learned potential, and not DFT, 3 runs (184 atoms): 39 to 219 s each on one shared H100.", "turning groups about their bonds, with no energies: 4 s on 4 vCPUs (AMD EPYC).", "relaxations with a learned potential, and not DFT, 2 runs (162 to 184 atoms): 22 to 53 s each on one shared H100.", "checks of the proposed structures with the learned potential PET-MAD and D3(BJ), 2 runs (184 atoms): 107 to 206 s each on 8 vCPUs (AMD EPYC).", "r²SCAN+rVV10 relaxation in our DFT code, with the learned potential PET-MAD choosing the steps, 10 runs (159 to 184 atoms): 34 to 63 s each on 16 vCPUs (AMD EPYC, Intel Xeon).", "r²SCAN+rVV10 single point in our DFT code, with a search for lower electronic states, 13 runs (159 to 184 atoms): 47 to 148 s each on 16 vCPUs (AMD EPYC, Intel Xeon).", "r²SCAN+rVV10 relaxation of a molecule in our DFT code, with the learned potential PET-MAD choosing the steps, 3 runs (22 to 25 atoms): 37 s each on 8 vCPUs (AMD EPYC).", "r²SCAN+rVV10 single point of a molecule in our DFT code, with a search for lower electronic states, 3 runs (22 to 25 atoms): 31 to 50 s each on 8 vCPUs (AMD EPYC).", "r²SCAN+rVV10 search for saddles and their ends in our DFT code, with the learned potential PET-MAD choosing the steps (184 atoms): 926 s on 16 vCPUs (AMD EPYC).", "search for the lowest product with the learned potential PET-MAD and D3(BJ) (184 atoms): 1,170 s on 16 vCPUs (AMD EPYC).", "rev-vdW-DF2 single point of a molecule in our DFT code, with a search for lower electronic states, 2 runs (22 to 25 atoms): 22 to 27 s each on 8 vCPUs (AMD EPYC).", "RPBE single point of a molecule in our DFT code, with a search for lower electronic states, 2 runs (22 to 25 atoms): 16 to 18 s each on 8 vCPUs (AMD EPYC, Intel Xeon).", "HSE06-D3(BJ) single point of a molecule in our DFT code, with a search for lower electronic states (25 atoms): 13 s on one H200.", "ωB97M-V single point of a molecule in our DFT code, with a search for lower electronic states (25 atoms): 14 s on one H200.", "HSE06-D3(BJ) single point of a molecule in our DFT code, with a search for lower electronic states (22 atoms): 44 s on 8 vCPUs (Intel Xeon).", "ωB97M-V single point of a molecule in our DFT code, with a search for lower electronic states (22 atoms): 67 s on 8 vCPUs (AMD EPYC).", "rev-vdW-DF2 single point in our DFT code, with a search for lower electronic states (159 atoms): 31 s on 16 vCPUs (AMD EPYC).", "RPBE single point in our DFT code, with a search for lower electronic states (159 atoms): 21 s on 16 vCPUs (AMD EPYC).", "HSE06-D3(BJ) single point in our DFT code, with a search for lower electronic states (159 atoms): 18 s on one H200.", "ωB97M-V single point in our DFT code, with a search for lower electronic states (159 atoms): 23 s on one H200.", "rev-vdW-DF2 single points on 4 structures in our DFT code, with a search for lower electronic states (184 atoms): 153 s on 16 vCPUs (AMD EPYC).", "RPBE single points on 4 structures in our DFT code, with a search for lower electronic states (184 atoms): 98 s on 16 vCPUs (AMD EPYC).", "HSE06-D3(BJ) single points on 4 structures in our DFT code, with a search for lower electronic states (184 atoms): 54 s on one H200.", "ωB97M-V single points on 4 structures in our DFT code, with a search for lower electronic states (184 atoms): 107 s on one H200.", "r²SCAN+rVV10 force constants by finite differences in our DFT code, 5 runs (159 to 184 atoms): 237 to 861 s each on 16 vCPUs (AMD EPYC, Intel Xeon).", "r²SCAN+rVV10 force constants by finite differences in our DFT code, 2 runs (22 to 25 atoms): 126 to 372 s each on 8 vCPUs (AMD EPYC).", "single points of a molecule or a capped cluster in HSE06-D3(BJ), ωB97M-V, r²SCAN+rVV10, in a triple-zeta basis, in our DFT code, 7 runs (7 to 32 atoms): 5 to 23 s each on 8 vCPUs (AMD EPYC).", "CCSD(T) of a molecule or a capped cluster in a triple-zeta basis, with MP2 in a quadruple-zeta one, in our DFT code, 2 runs (7 to 10 atoms): 8 to 14 s each on 8 vCPUs (AMD EPYC).", "CCSD(T) of a molecule or a capped cluster in a triple-zeta basis, with MP2 in a quadruple-zeta one, in our DFT code, 2 runs (22 to 25 atoms): 78 to 194 s each on 16 vCPUs (AMD EPYC).", "CCSD(T) of a molecule or a capped cluster in a triple-zeta basis, with MP2 in a quadruple-zeta one, in our DFT code, 3 runs (32 atoms): 134 to 208 s each on 32 vCPUs (AMD EPYC)."]}